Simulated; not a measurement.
{"formula": "Mg2ZnSeS2", "space_group": "Cmc2_1", "property": "effective masses", "method": {"name": "r²SCAN without spin–orbit coupling or phonons, as the bare bands' conductivity masses, averaged over each edge's carriers at 300 K", "program": "The DFT code and BoltzTraP2 26.3.1", "known_error": "In our tests against HSE06 with spin–orbit coupling, r²SCAN's mean masses were 8% off for the electrons of 12 semiconductors and 13% off for the holes of nine, which were mostly too light."}, "notes": ["A carrier's mass is the harmonic mean over directions.", "The distance to the next band is the least at one k-point, among the states within 0.1 eV of the edge.", "The remaining notes are on the crystal's structure and ground state.", "The gap in r²SCAN is typically 20 to 30% too narrow, by our tests."], "values": {"electron_mass_mₑ": 0.24, "electron_masses_by_direction_mₑ": {"along c": 0.23, "along a": 0.25, "along b": 0.25}, "electron_density_of_states_mass_mₑ": 0.24, "effective_density_of_conduction_states_at_300_K_per_cm3": 2.9e+18, "conduction_bottom_at": "Γ", "distance_to_the_next_conduction_band_eV": 1.0, "hole_mass_mₑ": 1.7, "hole_masses_by_direction_mₑ": {"along c": 1.0, "along b": 2.3, "along a": 3.0}, "hole_density_of_states_mass_mₑ": 2.4, "effective_density_of_valence_states_at_300_K_per_cm3": 9.5e+19, "valence_top_at": "Γ", "distance_to_the_next_valence_band_eV": 0.0}, "structure": {"cell": {"a": 11.992, "b": 6.971, "c": 6.533}, "sites": [["Mg", "8b", 0.1706, 0.1626, 0], ["Zn", "4a", 0, 0.325, 0.4846], ["Se", "4a", 0, 0.3421, 0.8608], ["S", "8b", 0.163, 0.1692, 0.376]], "relaxed_in": "r²SCAN", "starting_structure": "a calculated one from the Alexandria database"}, "ground_state": {"method": "r²SCAN", "program": "dft", "energy_above_hull_meV_per_atom": 35, "magnetic_order": "none"}, "run_times": {"this_property": ["r²SCAN single point with band energies (12 atoms, 36 k-points, bands at 45 k-points): 26 s on 4 vCPUs (AMD EPYC).", "r²SCAN single point with band energies, 5 runs (12 atoms, 36 k-points): from 16 s (bands at 180 k-points) to 33 s (bands at 320 k-points) on 16 vCPUs, summing to 1.9 min.", "BoltzTraP2, band interpolation and Boltzmann transport (12 atoms, 5 bands, 437 irreducible k-points): 17 s on 4 vCPUs (AMD EPYC).", "Together these used 34 vCPU-minutes."]}}